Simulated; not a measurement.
{"material": "amorphous Al₂Mg₂O₅ on monolayer MoSe₂", "family": "amorphous insulators on monolayer channels", "design": {"channel": "MoSe2", "host": "Mg", "guest": "Al", "share": 0.5, "nitrogen": 0}, "what": "one cell of amorphous Al₂Mg₂O₅", "formula": "Al28Mg28O70", "method": "Quenched from the melt with the learned potential PET-MAD, which also gave the vibrations, and relaxed with its cell in r²SCAN (our DFT code). The gap with vibrations is from one snapshot, so its difference from the gap at rest is noisy. A gap is at Γ. It passes over one filled level for every 20 anions, and up to as many empty ones that are spread over fewer than ten atoms. The optical permittivity is from r²SCAN in VASP.", "check_against_measurements": {"summary": "This method failed its check, against 20 barriers for holes by photoemission on MoS₂ and WS₂ of one or more layers. A change of insulator was 1.31 eV off (root mean square), where 0.5 was allowed and predicting no change gives 1.28. The values were 1.0 eV off, and the worst, one each of TiO₂ and ZnO, 2.5 eV. Three changes of channel on silica were 0.95 eV off, against 0.57. Six conduction edges by internal photoemission were from 0.4 eV too low to 1.4 eV too high. These figures are from before hydrogen was tethered to the anions in the melt. The channel's gap, which the barrier for electrons subtracts, is unchecked, as are the density, the permittivity and the bonds.", "properties": {}}, "caveats": ["By our own rule, a cell is partly crystallised if its cations' strongest Bragg peak is over half a perfect crystal's. Glassy ones have 0.15 to 0.4 of it, and some lie between.", "The hybrid's gaps of these glasses can miss those of real films by about 2 eV either way. Silica's is 9.9 eV against a measured 8.9 (Afanas'ev and Stesmans, 2000)."], "quench_ps": 14.7, "partly_crystallised": false, "density_g_cm3": 3.012, "optical_permittivity_zz": 2.799, "gap_ev": {"r2scan": 3.921, "hse06": 4.952, "dielectric_dependent_pbe0": 6.742, "dielectric_dependent_pbe0_with_vibrations": 6.346}, "cations": {"Al": {"anions_around": 4.321, "median_bond_angstrom": 1.785}, "Mg": {"anions_around": 4.857, "median_bond_angstrom": 2.042}}, "largest_force_left_ev_angstrom": 0.015, "structure_from_learned_potential": {"lattice_angstrom": [[11.236, 0.0, 0.0], [0.0, 11.236, 0.0], [0.0, 0.0, 11.236]], "sites_fractional": [["Mg", 0.6018, 0.2035, 0.2902], ["O", 0.4278, 0.2118, 0.2587], ["Mg", 0.2147, 0.2268, 0.0839], ["O", 0.4076, 0.5117, 0.82], ["Al", 0.7821, 0.9725, 0.8637], ["Mg", 0.4332, 0.3884, 0.251], ["Mg", 0.839, 0.0303, 0.1591], ["Al", 0.3793, 0.0652, 0.2339], ["Al", 0.3512, 0.51, 0.4864], ["O", 0.2501, 0.6328, 0.4792], ["O", 0.8461, 0.5765, 0.3448], ["O", 0.3443, 0.8694, 0.588], ["Mg", 0.5915, 0.5885, 0.1373], ["Al", 0.7568, 0.8139, 0.0446], ["O", 0.0452, 0.1755, 0.1051], ["Al", 0.8167, 0.3974, 0.8796], ["O", 0.4848, 0.2715, 0.7663], ["Mg", 0.5516, 0.8288, 0.2016], ["O", 0.2263, 0.6667, 0.2192], ["Al", 0.3705, 0.1889, 0.8444], ["O", 0.7681, 0.702, 0.6692], ["O", 0.8416, 0.5568, 0.8793], ["O", 0.3967, 0.8431, 0.9655], ["Al", 0.8501, 0.1577, 0.3876], ["O", 0.3373, 0.4212, 0.6192], ["O", 0.9264, 0.1688, 0.5245], ["Al", 0.2041, 0.3553, 0.6787], ["O", 0.765, 0.1288, 0.8547], ["O", 0.6713, 0.3424, 0.9118], ["O", 0.069, 0.4693, 0.3693], ["O", 0.7949, 0.9553, 0.6955], ["Al", 0.3247, 0.7176, 0.5946], ["Mg", 0.5929, 0.6528, 0.6665], ["O", 0.4407, 0.7903, 0.3625], ["O", 0.6391, 0.6955, 0.2784], ["O", 0.4418, 0.685, 0.1502], ["Al", 0.8493, 0.6948, 0.8025], ["Mg", 0.1692, 0.5224, 0.1145], ["O", 0.5223, 0.042, 0.6075], ["O", 0.3098, 0.0385, 0.8266], ["O", 0.4466, 0.5499, 0.3589], ["O", 0.2413, 0.6989, 0.7289], ["Al", 0.9869, 0.5713, 0.2826], ["O", 0.541, 0.7953, 0.7696], ["Mg", 0.9526, 0.1614, 0.9442], ["Mg", 0.9582, 0.323, 0.14], ["O", 0.6098, 0.4599, 0.6685], ["O", 0.3102, 0.3793, 0.4007], ["Mg", 0.3071, 0.7224, 0.0492], ["O", 0.3177, 0.2768, 0.9617], ["Mg", 0.4356, 0.9403, 0.7251], ["O", 0.6958, 0.2202, 0.667], ["Al", 0.7461, 0.846, 0.5927], ["O", 0.4481, 0.6248, 0.574], ["Al", 0.4663, 0.4147, 0.712], ["Al", 0.1312, 0.7959, 0.2243], ["Mg", 0.2665, 0.9568, 0.9814], ["O", 0.1153, 0.9155, 0.8157], ["O", 0.1556, 0.0637, 0.5853], ["O", 0.2449, 0.2214, 0.7395], ["O", 0.632, 0.7182, 0.0163], ["O", 0.0163, 0.1325, 0.7851], ["O", 0.7423, 0.4637, 0.1188], ["Al", 0.3703, 0.6709, 0.2873], ["Al", 0.8171, 0.6292, 0.5015], ["O", 0.0004, 0.5065, 0.1426], ["O", 0.5183, 0.1272, 0.9175], ["Al", 0.6428, 0.3477, 0.0734], ["Mg", 0.8638, 0.1303, 0.6925], ["O", 0.8284, 0.8162, 0.8948], ["O", 0.7301, 0.8971, 0.1792], ["O", 0.5068, 0.43, 0.0904], ["Mg", 0.0976, 0.0751, 0.2434], ["Mg", 0.0827, 0.6548, 0.4872], ["O", 0.8389, 0.7927, 0.4666], ["Al", 0.1737, 0.3565, 0.3325], ["Al", 0.1598, 0.0747, 0.7494], ["Al", 0.1087, 0.7952, 0.7162], ["O", 0.1395, 0.2039, 0.3692], ["O", 0.1457, 0.8336, 0.0702], ["O", 0.8717, 0.7268, 0.1112], ["O", 0.1497, 0.4707, 0.7681], ["Mg", 0.5994, 0.4309, 0.4589], ["O", 0.1387, 0.9177, 0.3238], ["O", 0.6968, 0.127, 0.4193], ["Al", 0.7365, 0.3705, 0.6393], ["Mg", 0.3709, 0.2119, 0.4318], ["O", 0.8752, 0.2825, 0.292], ["Al", 0.5822, 0.0633, 0.0442], ["Mg", 0.8014, 0.7535, 0.2778], ["O", 0.6498, 0.9378, 0.9601], ["O", 0.8619, 0.3847, 0.729], ["O", 0.8934, 0.9962, 0.9955], ["Mg", 0.9886, 0.517, 0.7315], ["O", 0.6086, 0.3749, 0.2938], ["O", 0.0031, 0.6961, 0.7778], ["O", 0.0228, 0.7213, 0.3174], ["O", 0.7759, 0.3888, 0.4918], ["O", 0.0909, 0.817, 0.5599], ["O", 0.9506, 0.5662, 0.5635], ["O", 0.2529, 0.5737, 0.9764], ["O", 0.9226, 0.0336, 0.3141], ["Al", 0.605, 0.1582, 0.5512], ["Al", 0.542, 0.8096, 0.9225], ["Al", 0.0826, 0.1822, 0.5183], ["O", 0.5177, 0.2759, 0.4988], ["Mg", 0.4743, 0.9277, 0.4808], ["O", 0.2577, 0.062, 0.1357], ["O", 0.0965, 0.3296, 0.57], ["O", 0.6612, 0.1857, 0.1175], ["O", 0.3607, 0.0343, 0.3897], ["O", 0.6099, 0.8217, 0.5188], ["O", 0.219, 0.3736, 0.1827], ["O", 0.6632, 0.5957, 0.4922], ["Al", 0.6263, 0.21, 0.8263], ["Al", 0.2599, 0.5696, 0.819], ["O", 0.913, 0.3305, 0.9753], ["Mg", 0.986, 0.8843, 0.4206], ["Al", 0.5664, 0.697, 0.4206], ["Mg", 0.0083, 0.8637, 0.956], ["Mg", 0.2275, 0.9445, 0.4797], ["Mg", 0.8647, 0.5667, 0.0527], ["Mg", 0.7698, 0.4241, 0.2967], ["Mg", 0.3847, 0.4329, 0.9737], ["Mg", 0.9527, 0.4002, 0.4926], ["O", 0.5, 0.9948, 0.1611]]}, "structure_after_r2scan": {"lattice_angstrom": [[11.409, -0.051, 0.119], [-0.051, 11.115, -0.038], [0.119, -0.038, 11.116]], "sites_fractional": [["Mg", 0.5994, 0.2007, 0.2951], ["O", 0.4286, 0.2101, 0.2599], ["Mg", 0.2187, 0.2268, 0.0854], ["O", 0.4071, 0.517, 0.8208], ["Al", 0.7831, 0.9762, 0.8596], ["Mg", 0.4309, 0.3857, 0.2491], ["Mg", 0.8285, 0.0384, 0.161], ["Al", 0.3776, 0.0633, 0.2346], ["Al", 0.3505, 0.5064, 0.4872], ["O", 0.2483, 0.6262, 0.4887], ["O", 0.8455, 0.5777, 0.3412], ["O", 0.3431, 0.8691, 0.5905], ["Mg", 0.595, 0.5887, 0.1334], ["Al", 0.7575, 0.8196, 0.0404], ["O", 0.0514, 0.1772, 0.0994], ["Al", 0.8129, 0.3951, 0.8818], ["O", 0.4849, 0.2729, 0.7669], ["Mg", 0.5549, 0.8284, 0.201], ["O", 0.2339, 0.67, 0.2225], ["Al", 0.3702, 0.1877, 0.8427], ["O", 0.7677, 0.7032, 0.6666], ["O", 0.8431, 0.5559, 0.8758], ["O", 0.3995, 0.8453, 0.9623], ["Al", 0.8494, 0.1555, 0.3863], ["O", 0.3407, 0.4189, 0.6221], ["O", 0.9251, 0.1807, 0.5217], ["Al", 0.2057, 0.3547, 0.6803], ["O", 0.7635, 0.1329, 0.8537], ["O", 0.6691, 0.3422, 0.9163], ["O", 0.0641, 0.4633, 0.3702], ["O", 0.7949, 0.961, 0.6906], ["Al", 0.326, 0.7156, 0.5977], ["Mg", 0.5926, 0.6527, 0.666], ["O", 0.4436, 0.7878, 0.3641], ["O", 0.6395, 0.694, 0.2773], ["O", 0.4464, 0.6844, 0.1464], ["Al", 0.8503, 0.6953, 0.7979], ["Mg", 0.1717, 0.5241, 0.1205], ["O", 0.5164, 0.0448, 0.6094], ["O", 0.3065, 0.0373, 0.8268], ["O", 0.4428, 0.5422, 0.3549], ["O", 0.2416, 0.7015, 0.7348], ["Al", 0.9868, 0.5681, 0.2855], ["O", 0.5423, 0.7953, 0.767], ["Mg", 0.9559, 0.1621, 0.9432], ["Mg", 0.9622, 0.3226, 0.136], ["O", 0.6091, 0.463, 0.6715], ["O", 0.3058, 0.3722, 0.4065], ["Mg", 0.3133, 0.7232, 0.0501], ["O", 0.32, 0.2782, 0.9614], ["Mg", 0.4332, 0.9387, 0.7304], ["O", 0.6912, 0.2221, 0.6664], ["Al", 0.7461, 0.8488, 0.59], ["O", 0.4502, 0.6266, 0.5696], ["Al", 0.4666, 0.417, 0.7141], ["Al", 0.1354, 0.795, 0.2276], ["Mg", 0.2649, 0.955, 0.9814], ["O", 0.1123, 0.9178, 0.8202], ["O", 0.1518, 0.0633, 0.5841], ["O", 0.2459, 0.2203, 0.7396], ["O", 0.6353, 0.7199, 0.013], ["O", 0.0152, 0.1351, 0.7809], ["O", 0.7443, 0.4687, 0.1147], ["Al", 0.3765, 0.6686, 0.2852], ["Al", 0.8164, 0.6282, 0.5013], ["O", 0.0032, 0.5078, 0.1416], ["O", 0.5159, 0.1229, 0.9148], ["Al", 0.642, 0.3484, 0.0835], ["Mg", 0.8627, 0.142, 0.6939], ["O", 0.8281, 0.8199, 0.8884], ["O", 0.7261, 0.8986, 0.1792], ["O", 0.5072, 0.4312, 0.0901], ["Mg", 0.0941, 0.0733, 0.2402], ["Mg", 0.0833, 0.6508, 0.4905], ["O", 0.8396, 0.7933, 0.4639], ["Al", 0.1732, 0.354, 0.336], ["Al", 0.1576, 0.0751, 0.7498], ["Al", 0.1094, 0.7955, 0.7197], ["O", 0.1309, 0.2023, 0.366], ["O", 0.1462, 0.8324, 0.0721], ["O", 0.8758, 0.7362, 0.1038], ["O", 0.1504, 0.4711, 0.7711], ["Mg", 0.6, 0.4325, 0.4511], ["O", 0.1383, 0.9194, 0.3259], ["O", 0.6983, 0.1231, 0.4201], ["Al", 0.7325, 0.3733, 0.6382], ["Mg", 0.3735, 0.2095, 0.4379], ["O", 0.8676, 0.2735, 0.2795], ["Al", 0.5789, 0.0623, 0.0428], ["Mg", 0.7992, 0.7568, 0.2754], ["O", 0.6508, 0.9392, 0.9578], ["O", 0.8579, 0.3783, 0.7266], ["O", 0.8888, 0.9991, 0.9973], ["Mg", 0.9888, 0.5127, 0.737], ["O", 0.6127, 0.3729, 0.2821], ["O", 0.0031, 0.6945, 0.7777], ["O", 0.0289, 0.7169, 0.3203], ["O", 0.7741, 0.3903, 0.4882], ["O", 0.0926, 0.8155, 0.562], ["O", 0.9465, 0.5641, 0.5654], ["O", 0.2542, 0.5738, 0.9802], ["O", 0.9213, 0.0298, 0.3131], ["Al", 0.6047, 0.1571, 0.5517], ["Al", 0.5447, 0.8102, 0.9212], ["Al", 0.0806, 0.1821, 0.5187], ["O", 0.5234, 0.2741, 0.4902], ["Mg", 0.4728, 0.928, 0.4825], ["O", 0.2584, 0.0609, 0.1374], ["O", 0.0986, 0.3302, 0.5733], ["O", 0.6589, 0.1821, 0.1182], ["O", 0.3596, 0.032, 0.3919], ["O", 0.6125, 0.8277, 0.516], ["O", 0.2243, 0.3757, 0.186], ["O", 0.6633, 0.5972, 0.4908], ["Al", 0.624, 0.2109, 0.8275], ["Al", 0.2599, 0.5702, 0.8223], ["O", 0.913, 0.3316, 0.9729], ["Mg", 0.9878, 0.8822, 0.4231], ["Al", 0.5687, 0.7002, 0.4226], ["Mg", 0.0032, 0.8616, 0.9647], ["Mg", 0.2269, 0.9417, 0.4817], ["Mg", 0.8705, 0.57, 0.0511], ["Mg", 0.7731, 0.4219, 0.2924], ["Mg", 0.3872, 0.4351, 0.9753], ["Mg", 0.95, 0.3931, 0.5021], ["O", 0.4973, 0.9918, 0.1612]]}, "run_times": ["r²SCAN and HSE06 on the channel in our DFT code, 2 runs (3 to 12 atoms): 10 to 58 s each on 16 vCPUs (AMD EPYC).", "melt, quench and vibrations of the glass with PET-MAD, 6 runs (126 atoms): 1,269 to 2,663 s each on 4 vCPUs (AMD EPYC, Intel Xeon).", "r²SCAN relaxation of the glass in our DFT code, 6 runs (126 atoms): 90 to 244 s each on 16 vCPUs (AMD EPYC, Intel Xeon).", "levels of the glass in our DFT code, once with HSE06 and twice with dielectric-dependent PBE0, 6 runs (126 atoms): 185 to 324 s each on 16 vCPUs (AMD EPYC).", "melt and quench of the film with PET-MAD, 16 runs (165 atoms): 1,434 to 2,857 s each on 4 vCPUs (AMD EPYC, Intel Xeon).", "relaxation of the sheet on the film with PET-MAD and D3, 16 runs (201 atoms): 438 to 733 s each on 4 vCPUs (AMD EPYC, Intel Xeon).", "r²SCAN+rVV10 relaxation of the stack in our DFT code, 16 runs (201 atoms): 74 to 218 s each on 16 vCPUs (AMD EPYC, Intel Xeon)."]}